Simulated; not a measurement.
{"series": "Atoms on a site of Se, beside a vacancy on a site of Se in the same plane of atoms, in monolayer ZrSe₂", "what_changes": "what is put in", "about": "These values are gathered from the members' own records, and the series may have further members that aren't given here. A pair of members is compared in the methods that have both. The methods disagree on it if two put it in opposite orders, each by more than any stated margin, and it's otherwise too close to tell if one is within that margin. Signs are counted likewise. A percentage is null where the mean size is within the margin. Agreement between methods doesn't show that they're right.", "quantities": [{"quantity": "the neutral defect's formation energy, with every element from its own phase, in eV", "methods_and_checks": ["Plane-wave DFT, of single defects or pairs in free-standing monolayers, in cells of 72 to 252 sites at Γ, with no spin–orbit coupling. Each charge's lowest shape and spin was searched for, and charged cells are corrected to a lone defect. HSE06, r²SCAN+rVV10 and rev-vdW-DF2 are relaxed on their own lattices. The screened hybrid, whose exact exchange follows the sheet's screening, is a single point on HSE06's structure. X_Y is X on a site of Y, v a vacancy, ad an adatom and i an interstitial. The levels missed their lab check, by about 15% of the gap against 12 that were measured on substrates, and ordered those no better than chance. HSE06's type of doping was right in 24 of 26 cases. No formation energy was checked against a measurement."], "members": [{"member": "v_Se–v_Se", "note": "A carrier spreads over the cell, so this value depends on the cell's size. In r²SCAN+rVV10 it moves by +0.52 eV from Γ to the zone's boundary.", "HSE06": 6.0, "r²SCAN+rVV10": 5.84, "rev-vdW-DF2": 4.64}, {"member": "O_Se–v_Se", "note": "A carrier spreads over the cell, so this value depends on the cell's size. In r²SCAN+rVV10 it moves by +0.29 eV from Γ to the zone's boundary.", "HSE06": 0.45, "r²SCAN+rVV10": 0.09, "rev-vdW-DF2": -0.63}, {"member": "F_Se–v_Se", "note": "A carrier spreads over the cell, so this value depends on the cell's size. In r²SCAN+rVV10 it moves by +0.37 eV from Γ to the zone's boundary.", "HSE06": 0.81, "r²SCAN+rVV10": 0.4, "rev-vdW-DF2": -0.36}, {"member": "Zr_Se–v_Se", "note": "A carrier spreads over the cell, so this value depends on the cell's size. In r²SCAN+rVV10 it moves by +0.45 eV from Γ to the zone's boundary. The defect bends or strains the whole cell, so its energies depend on the cell's size, and a substrate would change them.", "HSE06": 6.65, "r²SCAN+rVV10": 6.51, "rev-vdW-DF2": 5.3}, {"member": "Te_Se–v_Se", "note": "A carrier spreads over the cell, so this value depends on the cell's size. In r²SCAN+rVV10 it moves by +0.25 eV from Γ to the zone's boundary.", "HSE06": 3.67, "r²SCAN+rVV10": 3.62, "rev-vdW-DF2": 2.97}], "agreement": {"margin": 0.1, "all methods": {"on_each_member's_sign": {"agree": 3, "disagree": 2}, "on_each_pair's_order": {"agree": 10, "disagree": 0}}, "r²SCAN+rVV10 against HSE06": {"on_each_member's_sign": {"agree": 4, "disagree": 0, "too_close_to_tell": 1}, "on_each_pair's_order": {"agree": 10, "disagree": 0}, "mean_difference": -0.224, "mean_absolute_difference_as_percent_of_the_mean_size": 6.4, "mean_absolute_difference_in_changes_between_members_as_percent_of_their_mean_size": 5.3}, "rev-vdW-DF2 against HSE06": {"on_each_member's_sign": {"agree": 3, "disagree": 2}, "on_each_pair's_order": {"agree": 10, "disagree": 0}, "mean_difference": -1.13, "mean_absolute_difference_as_percent_of_the_mean_size": 32.2, "mean_absolute_difference_in_changes_between_members_as_percent_of_their_mean_size": 9.0}}}, {"quantity": "the (+1/0) level, in eV above the middle of each method's own gap", "methods_and_checks": ["Plane-wave DFT, of single defects or pairs in free-standing monolayers, in cells of 72 to 252 sites at Γ, with no spin–orbit coupling. Each charge's lowest shape and spin was searched for, and charged cells are corrected to a lone defect. HSE06, r²SCAN+rVV10 and rev-vdW-DF2 are relaxed on their own lattices. The screened hybrid, whose exact exchange follows the sheet's screening, is a single point on HSE06's structure. X_Y is X on a site of Y, v a vacancy, ad an adatom and i an interstitial. The levels missed their lab check, by about 15% of the gap against 12 that were measured on substrates, and ordered those no better than chance. HSE06's type of doping was right in 24 of 26 cases. No formation energy was checked against a measurement."], "members": [{"member": "v_Se–v_Se", "note": "HSE06's gap is 1.21 eV. A carrier spreads over the cell, so this is a shallow, band-like level whose depth is mostly set by the cell's size, above all in the screened hybrid. In r²SCAN+rVV10 it moves by +0.10 eV from Γ to the zone's boundary.", "HSE06": 0.4, "screened hybrid": 0.39, "r²SCAN+rVV10": 0.26, "rev-vdW-DF2": 0.06}, {"member": "O_Se–v_Se", "note": "HSE06's gap is 1.21 eV. A carrier spreads over the cell, so this is a shallow, band-like level whose depth is mostly set by the cell's size, above all in the screened hybrid. In r²SCAN+rVV10 it moves by +0.02 eV from Γ to the zone's boundary.", "HSE06": 0.44, "screened hybrid": 0.42, "r²SCAN+rVV10": 0.29, "rev-vdW-DF2": 0.1}, {"member": "F_Se–v_Se", "note": "HSE06's gap is 1.21 eV. A carrier spreads over the cell, so this is a shallow, band-like level whose depth is mostly set by the cell's size, above all in the screened hybrid. In r²SCAN+rVV10 it moves by +0.07 eV from Γ to the zone's boundary.", "HSE06": 0.41, "screened hybrid": 0.39, "r²SCAN+rVV10": 0.28, "rev-vdW-DF2": 0.09}, {"member": "Zr_Se–v_Se", "note": "HSE06's gap is 1.21 eV. A carrier spreads over the cell, so this is a shallow, band-like level whose depth is mostly set by the cell's size, above all in the screened hybrid. At the charge +1 the same atoms were 0.5 eV lower as another defect, in r²SCAN+rVV10, which isn't counted.", "HSE06": 0.43, "screened hybrid": 0.41}, {"member": "Te_Se–v_Se", "note": "HSE06's gap is 1.21 eV. A carrier spreads over the cell, so this is a shallow, band-like level whose depth is mostly set by the cell's size, above all in the screened hybrid. In r²SCAN+rVV10 it moves by +0.02 eV from Γ to the zone's boundary.", "HSE06": 0.42, "screened hybrid": 0.4, "r²SCAN+rVV10": 0.27, "rev-vdW-DF2": 0.09}], "agreement": {"margin": 0.1, "all methods": {"on_each_member's_sign": {"agree": 1, "disagree": 0, "too_close_to_tell": 4}, "on_each_pair's_order": {"agree": 0, "disagree": 0, "too_close_to_tell": 10}}, "screened hybrid against HSE06": {"on_each_member's_sign": {"agree": 5, "disagree": 0}, "on_each_pair's_order": {"agree": 0, "disagree": 0, "too_close_to_tell": 10}, "mean_difference": -0.018, "mean_absolute_difference_as_percent_of_the_mean_size": 4.3, "mean_absolute_difference_in_changes_between_members_as_percent_of_their_mean_size": null}, "r²SCAN+rVV10 against HSE06": {"on_each_member's_sign": {"agree": 4, "disagree": 0}, "on_each_pair's_order": {"agree": 0, "disagree": 0, "too_close_to_tell": 6}, "mean_difference": -0.142, "mean_absolute_difference_as_percent_of_the_mean_size": 34.1, "mean_absolute_difference_in_changes_between_members_as_percent_of_their_mean_size": null}, "rev-vdW-DF2 against HSE06": {"on_each_member's_sign": {"agree": 0, "disagree": 0, "too_close_to_tell": 4}, "on_each_pair's_order": {"agree": 0, "disagree": 0, "too_close_to_tell": 6}, "mean_difference": -0.332, "mean_absolute_difference_as_percent_of_the_mean_size": 79.6, "mean_absolute_difference_in_changes_between_members_as_percent_of_their_mean_size": null}}}]}